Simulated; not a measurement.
{"formula": "Y4Zr3O12", "space_group": "P-1", "property": "point defect", "of": {"defect": "Nb on Zr's site", "site": ["Zr", "1a", 0, 0, 0]}, "method": {"name": "r²SCAN supercell at one k-point, searched from several starting structures in PBEsol, corrected for its size, and set against HSE06's band edges", "program": "VASP 6.6.1, with our DFT code for the band edges and the permittivity, and pydefect 0.10.1 for the correction", "known_error": "Twenty donors' levels were 0.15 eV from measured ones on average, but the seven deeper than 0.1 eV were 0.4 off and the worst 1.4; formation energies were 0.5 eV off for Schottky and Frenkel pairs, nearly all in halides, and a like calculation of neutral oxygen vacancies was 0.8 eV off."}, "notes": ["Each charge's spin was chosen at a k-point that splits degenerate levels, and in PBEsol unless another came close there, so a higher one may be the true one. Only the nearest neighbours are listed, so longer bonds may be left out.", "The remaining notes are on the crystal's structure and ground state.", "The gap in r²SCAN is typically 20 to 30% too narrow, by our tests."], "caution": "Some of these results are doubtful; see the notes after them.", "values": {"stable_charges": null, "transition_levels": null}, "structure": {"cell": {"a": 6.318, "b": 6.37, "c": 6.552, "alpha": 99.88, "beta": 98.48, "gamma": 99.61}, "sites": [["Y", "2i", 0.3027, 0.1345, 0.6097], ["Y", "2i", 0.3871, 0.6996, 0.8659], ["Zr", "1a", 0, 0, 0], ["Zr", "2i", 0.1518, 0.6025, 0.3301], ["O", "2i", 0.0224, 0.6788, 0.8823], ["O", "2i", 0.0787, 0.9126, 0.3046], ["O", "2i", 0.1716, 0.4303, 0.5746], ["O", "2i", 0.3138, 0.0662, 0.9406], ["O", "2i", 0.4114, 0.8115, 0.5657], ["O", "2i", 0.4137, 0.5837, 0.1795]], "relaxed_in": "r²SCAN", "starting_structure": "a calculated one from the Materials Project"}, "ground_state": {"method": "r²SCAN", "program": "our DFT code", "energy_above_hull_meV_per_atom": 0, "magnetic_order": "none"}, "notes_on_the_results": {"notes": ["Charges from +1 to −3 were calculated, in a supercell of 76 atoms whose images lie 9.7 Å apart. There, at one mean-value k-point, away from Γ, VASP relaxed 25 defect structures with PBEsol, and then, with r²SCAN, the best at each charge that the defect held. A relaxation stops, often at its first step in the second functional, once it is predicted to gain under 4 meV more in the first or 8 meV in the second, and that gain is counted. One that runs out of steps may have up to 50 meV left. The size correction (after Kumagai and Oba) uses a static permittivity of 17 to 22 by axis. Of two sites it is on the one that is lowest at a charge of +1, by 0.14 eV in PBEsol. Its other charges were started only there, and on another site its levels may differ.", "The band edges are HSE06's, by our DFT code, 5.8 eV apart. Aligned by the mean electrostatic potential, HSE06's valence-band top lies 0.75 eV below r²SCAN's, and its conduction-band bottom 0.37 eV above r²SCAN's, whose gap is 4.70 eV with the supercell's settings. Unless it is said below, a deep level stays put while those edges move, so its depth changes by that edge's shift.", "The defect's levels aren't settled, since at a charge of −2 a run didn't finish or didn't settle.", "The study goes on without counting those runs of the defect, so none of the numbers below is settled. As the Fermi level rises through the gap, the defect's charge goes from +1 to 0, then −1, then −2, then −3. (+1/0) lies 4.07 eV above the valence-band top and 1.76 eV below the conduction-band bottom. (0/−1) lies 4.91 eV above the valence-band top and 0.92 eV below the conduction-band bottom. (−1/−2) lies 5.23 eV above the valence-band top and 0.60 eV below the conduction-band bottom. (−2/−3) lies 5.23 eV above the valence-band top and 0.60 eV below the conduction-band bottom. A missing state could only deepen the donor level.", "At a charge of +1, it has 6 O at 1.99 to 2.09 Å, where Zr had 6 O at 2.06 to 2.17 Å. At a charge of 0, with one unpaired electron and 87% of the atoms' spin on one Nb, it has 6 O at 2.01 to 2.17 Å, where Zr had 6 O at 2.06 to 2.17 Å. At a charge of −1, with two unpaired electrons and 88% of the atoms' spin on one Nb, it has 6 O at 2.11 to 2.28 Å, where Zr had 6 O at 2.06 to 2.17 Å. At a charge of −2, with one unpaired electron and 78% of the atoms' spin on one Nb, it has 6 O at 2.06 to 2.38 Å, where Zr had 6 O at 2.06 to 2.17 Å, and lies 0.4 Å off the site. At a charge of −3, it has 6 O at 2.07 to 2.51 Å, where Zr had 6 O at 2.06 to 2.17 Å, and lies 0.5 Å off the site.", "Formation energy, not settled: −0.25 eV with the Fermi level in mid-gap (−3.17 eV at the valence-band top and −1.21 eV at the conduction-band bottom), under the conditions of growth that favour the defect most, with chemical potentials, counted from the elements at 0 K, of −0.21 eV for Nb and −2.73 eV for Zr, in equilibrium with solid Y₁₁Nb₃O₂₄ (structure by analogy), solid YNb₃O₆ from our own calculations and solid YNbO₄ from the Materials Project. Where the energy is below zero, the defect would form until it had moved the Fermi level.", "At a charge of 0 the defect can capture a hole from the valence-band top, which frees 4.07 eV. Its luminescence isn't settled, since its levels aren't, so these numbers are only for information. The atoms then move, by 1.5 amu^½ Å in mass-weighted distance, and give 0.95 eV to phonons, so the emission peaks at 3.12 eV. Of that relaxation, 0.35 eV is the correction for the cell's size, mostly for the ions' polarisation beyond it. The motion and its forces are only those within the cell. By the forces that set off that motion, the phonons' mean energy is 73 meV, and so the Huang–Rhys factor is 13. That makes the band 0.62 eV wide at half its height in the cold, and 0.66 eV at 300 K. The two states' parabolas cross 2.5 eV up, which is the classical barrier to capture without light. Any error in HSE06's gap passes into these energies.", "At a charge of −2 at least one starting structure didn't settle, or rearranged the whole cell, and is left out. Where Nb has a partly filled d or f shell, its levels are less sure, since r²SCAN misplaces such a shell. The spin isn't settled, since with two unpaired electrons the charge of −3 lies only about 0.10 eV higher than with none."]}, "run_times": {"this_property": ["Our DFT code, r²SCAN single point (19 atoms, 48 k-points): 14 s on 4 vCPUs (Intel Xeon).", "Our DFT code, HSE06 single point with band energies (19 atoms, 3×3×3 k-mesh, bands at 8 k-points): 1.9 min on 16 vCPUs (Intel Xeon).", "Our DFT code, r²SCAN single point with band energies (19 atoms, 100 k-points, bands at 4 k-points): 33 s on 4 vCPUs (Intel Xeon Platinum 8488C).", "Our DFT code, r²SCAN DFPT Γ-point phonons, permittivity and Born charges with their ground state (19 atoms, 48 k-points, further k-points of its own for the field's response): 32 s on 16 vCPUs (AMD EPYC).", "pydefect, finite-size charge corrections, 30 runs: 2 to 3 s each on 4 vCPUs (AMD EPYC), summing to 66 s.", "Its runs, timed or not, include those on the perfect crystal, and any on an element, but not those behind its hull of competing phases."]}}